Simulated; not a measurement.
{"series": "Conductors on both sides of about 3 Si atoms per nm²", "what_changes": "the conductor", "about": "These values are gathered from the members' own records, and the series may have further members that aren't given here. A pair of members is compared in the methods that have both. The methods disagree on it if two put it in opposite orders, each by more than any stated margin, and it's otherwise too close to tell if one is within that margin. Signs are counted likewise. A percentage is null where the mean size is within the margin. Agreement between methods doesn't show that they're right.", "quantities": [{"quantity": "the specific resistance at 300 K, in fΩ m²", "methods_and_checks": ["Landauer transmission at zero bias between perfect leads, by plane-wave DFT, with every method on one structure. The value is 1/G − (1/G₁ + 1/G₂)/2, where G₁ and G₂ are the ballistic conductances of the two leads alone. A join with foreign atoms is in the lowest form that was found with the conductors' faces free to rearrange, and not as a process would leave it. Leads of one conductor are aligned or twinned, so their clean join has no ordinary grain boundary and little or no resistance, whereas two conductors' has its own. Its values can differ twofold between nearly tied forms, or between repeats. This method missed its lab check. On sharp joins of 27 pairs of elemental metals, the main method differed from the resistances measured in cold, mostly sputtered multilayers by a factor of 1.8 on average, with 16 too high, and several off by over threefold. A magnet counted by a quarter of the sum of its two spins' resistances. Without the 4 pairs that mix most in those samples the mean factor was 1.6. Where two pairs' measurements differ by over 75%, it ordered them rightly 83% of the time. Through a layer of h-BN it was many orders of magnitude under the one measurement, whose transferred sheet may not have been in clean contact. We found no usable measurement for a conducting liner, a residue or a compound's join."], "members": [{"member": "Cu(111)", "note": "It has 3.0 per nm². From the bottom up, the repeat's layers of atoms around the Si are 12 Cu / 12 Cu / 10 Cu + 2 Si / 12 Cu / 12 Cu, with 2.1, 2.1, 2.1 and 2.1 Å between their mean heights. The plane there that the fewest bonds between the leads' atoms cross has 83% as many as in the lower crystal, counting a bond as fading from 2.6 to 2.91 Å. Other forms, in r²SCAN: 0.156 (0.00 J/m² higher) and 0.14 (0.00 J/m² higher).", "r²SCAN": 0.135, "PBEsol": 0.127, "LAK": 0.147}, {"member": "Ir(111)", "note": "It has 3.5 per nm². From the bottom up, the repeat's layers of atoms around the Si are 9 Ir / 7 Ir + 2 Si / 9 Ir, with 2.2 and 2.2 Å between their mean heights. The plane there that the fewest bonds between the leads' atoms cross has 77% as many as in the lower crystal, counting a bond as fading from 2.8 to 3.13 Å. Other forms, in r²SCAN: 0.432 (0.11 J/m² higher) and 0.286 (0.12 J/m² higher).", "r²SCAN": 0.313, "PBEsol": 0.306, "LAK": 0.326, "PBEsol+SOC": 0.337}, {"member": "Mo(110)", "note": "It has 3.6 per nm². From the bottom up, the repeat's layers of atoms around the Si are 8 Mo / 7 Mo + 1 Si / 7 Mo + 1 Si / 8 Mo, with 2.2, 2.2 and 2.2 Å between their mean heights. The plane there that the fewest bonds between the leads' atoms cross has 76% as many as in the lower crystal, counting a bond as fading from 2.81 to 3.14 Å.", "r²SCAN": 0.558, "PBEsol": 0.533, "LAK": 0.593}, {"member": "Rh(111)", "note": "It has 3.6 per nm². From the bottom up, the repeat's layers of atoms around the Si are 9 Rh / 7 Rh + 2 Si / 9 Rh, with 2.2 and 2.2 Å between their mean heights. The plane there that the fewest bonds between the leads' atoms cross has 77% as many as in the lower crystal, counting a bond as fading from 2.77 to 3.09 Å. Other forms, in r²SCAN: 0.314 (0.07 J/m² higher) and 0.317 (0.07 J/m² higher).", "r²SCAN": 0.239, "PBEsol": 0.238, "LAK": 0.239}, {"member": "Ru(0001)", "note": "It has 3.5 per nm². From the bottom up, the repeat's layers of atoms around the Si are 9 Ru / 7 Ru + 2 Si / 9 Ru, with 2.1 and 2.1 Å between their mean heights. The plane there that the fewest bonds between the leads' atoms cross has 78% as many as in the lower crystal, counting a bond as fading from 2.72 to 3.04 Å. Other forms, in r²SCAN: 0.39 (0.04 J/m² higher).", "r²SCAN": 0.453, "PBEsol": 0.456, "LAK": 0.453}, {"member": "W(110)", "note": "It has 3.5 per nm². From the bottom up, the repeat's layers of atoms around the Si are 8 W / 7 W + 1 Si / 7 W + 1 Si / 8 W, with 2.2, 2.2 and 2.2 Å between their mean heights. The plane there that the fewest bonds between the leads' atoms cross has 78% as many as in the lower crystal, counting a bond as fading from 2.83 to 3.16 Å."}]}, {"quantity": "the least work of separation that was found, with the foreign atoms free to take either face, in J/m²", "methods_and_checks": ["Plane-wave DFT, at 0 K, with the other methods as single points. A join with foreign atoms is in the lowest form that was found with the conductors' faces free to rearrange, and not as a process would leave it. Leads of one conductor are aligned or twinned, so their clean join has no ordinary grain boundary and little or no resistance, whereas two conductors' has its own. Its values can differ twofold between nearly tied forms, or between repeats. The work of separation is the least that was found for a cut at the join, with the foreign atoms free to take any place on either face, so a fast crack may need more. The leads' atoms only relax after each such move, though that can rebuild a face. None comes from or goes to the bulk on parting, so the faces keep any vacancies of the join. Works of adhesion missed our lab check, on 12 similar pairs, nearly all with Cu. Clean cells at 0 K differed from the measurements, most of which were made hot, by 99% of their size on average (10 too high)."], "members": [{"member": "Cu(111)", "note": "It has 3.0 per nm². From the bottom up, the repeat's layers of atoms around the Si are 12 Cu / 12 Cu / 10 Cu + 2 Si / 12 Cu / 12 Cu, with 2.1, 2.1, 2.1 and 2.1 Å between their mean heights. The plane there that the fewest bonds between the leads' atoms cross has 83% as many as in the lower crystal, counting a bond as fading from 2.6 to 2.91 Å.", "r²SCAN": 2.9, "PBEsol": 3.07, "RPBE": 2.08}, {"member": "Ir(111)", "note": "It has 3.5 per nm². From the bottom up, the repeat's layers of atoms around the Si are 9 Ir / 7 Ir + 2 Si / 9 Ir, with 2.2 and 2.2 Å between their mean heights. The plane there that the fewest bonds between the leads' atoms cross has 77% as many as in the lower crystal, counting a bond as fading from 2.8 to 3.13 Å. On parting, 2 Ir of the leads moved by over 1 Å (up to 2.7), and the work includes whatever that rebuilding gains.", "r²SCAN": 4.58, "PBEsol": 4.86, "RPBE": 3.75}, {"member": "Mo(110)", "note": "It has 3.6 per nm². From the bottom up, the repeat's layers of atoms around the Si are 8 Mo / 7 Mo + 1 Si / 7 Mo + 1 Si / 8 Mo, with 2.2, 2.2 and 2.2 Å between their mean heights. The plane there that the fewest bonds between the leads' atoms cross has 76% as many as in the lower crystal, counting a bond as fading from 2.81 to 3.14 Å. On parting, 1 Mo of the leads moved by over 1 Å (up to 2.8), and the work includes whatever that rebuilding gains.", "r²SCAN": 5.44, "PBEsol": 5.66, "RPBE": 4.71}, {"member": "Rh(111)", "note": "It has 3.6 per nm². From the bottom up, the repeat's layers of atoms around the Si are 9 Rh / 7 Rh + 2 Si / 9 Rh, with 2.2 and 2.2 Å between their mean heights. The plane there that the fewest bonds between the leads' atoms cross has 77% as many as in the lower crystal, counting a bond as fading from 2.77 to 3.09 Å.", "r²SCAN": 4.18, "PBEsol": 4.55, "RPBE": 3.36}, {"member": "Ru(0001)", "note": "It has 3.5 per nm². From the bottom up, the repeat's layers of atoms around the Si are 9 Ru / 7 Ru + 2 Si / 9 Ru, with 2.1 and 2.1 Å between their mean heights. The plane there that the fewest bonds between the leads' atoms cross has 78% as many as in the lower crystal, counting a bond as fading from 2.72 to 3.04 Å. On parting, 1 Ru of the leads moved by over 1 Å (up to 2.7), and the work includes whatever that rebuilding gains.", "r²SCAN": 4.98, "PBEsol": 5.35, "RPBE": 4.19}, {"member": "W(110)", "note": "It has 3.5 per nm². From the bottom up, the repeat's layers of atoms around the Si are 8 W / 7 W + 1 Si / 7 W + 1 Si / 8 W, with 2.2, 2.2 and 2.2 Å between their mean heights. The plane there that the fewest bonds between the leads' atoms cross has 78% as many as in the lower crystal, counting a bond as fading from 2.83 to 3.16 Å. On parting, 2 W of the leads moved by over 1 Å (up to 2.7), and the work includes whatever that rebuilding gains.", "r²SCAN": 6.07, "PBEsol": 6.21, "RPBE": 5.28}], "agreement": {"margin": 0.05, "all methods": {"on_each_member's_sign": {"agree": 6, "disagree": 0}, "on_each_pair's_order": {"agree": 15, "disagree": 0}}, "PBEsol against r²SCAN": {"on_each_member's_sign": {"agree": 6, "disagree": 0}, "on_each_pair's_order": {"agree": 15, "disagree": 0}, "mean_difference": 0.258, "mean_absolute_difference_as_percent_of_the_mean_size": 5.5, "mean_absolute_difference_in_changes_between_members_as_percent_of_their_mean_size": 9.0}, "RPBE against r²SCAN": {"on_each_member's_sign": {"agree": 6, "disagree": 0}, "on_each_pair's_order": {"agree": 15, "disagree": 0}, "mean_difference": -0.797, "mean_absolute_difference_as_percent_of_the_mean_size": 17.0, "mean_absolute_difference_in_changes_between_members_as_percent_of_their_mean_size": 3.1}}}]}